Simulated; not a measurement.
{"formula": "C17H17FO2", "space_group": "P-1", "property": "electric field gradients and quadrupole couplings", "method": {"name": "r²SCAN+rVV10", "program": "dft", "known_error": "In our tests on 74 crystals, 83 quadrupole couplings of various elements lay typically 10% from the measured ones, and within 25% four times in five, though small ones can be far off."}, "notes": ["The gradients are for atoms at rest. Vzz is the tensor's principal value of largest size. A coupling is the size of eQVzz/h, for the isotope's tabulated quadrupole moment Q (Stone, IAEA, INDC(NDS)-0833, 2021). A site's number counts its element's sites in the structure's order.", "Our tests had no ²H. Where water or a CH₃, NH₃ or NH₄ group turns, a measured coupling is an average, and can be far smaller.", "The remaining notes are on the crystal's structure and ground state.", "In a crystal of molecules, the gap in r²SCAN+rVV10 was typically 35 to 45% narrower than by G₀W₀ in our tests."], "caution": "Some of these results are doubtful; see the notes after them.", "structure": {"cell": {"a": 8.239, "b": 8.444, "c": 10.626, "alpha": 71.43, "beta": 80.55, "gamma": 66.27}, "sites": [["C", "2i", 0.0075, 0.3039, 0.166], ["C", "2i", 0.0308, 0.6093, 0.1884], ["C", "2i", 0.0736, 0.7557, 0.2], ["C", "2i", 0.1321, 0.3778, 0.8439], ["C", "2i", 0.1377, 0.5339, 0.854], ["C", "2i", 0.1243, 0.8456, 0.4315], ["C", "2i", 0.1691, 0.2959, 0.1966], ["C", "2i", 0.181, 0.4503, 0.209], ["C", "2i", 0.2255, 0.5112, 0.4939], ["C", "2i", 0.2538, 0.6737, 0.3998], ["C", "2i", 0.2617, 0.6752, 0.2507], ["C", "2i", 0.3239, 0.3493, 0.4774], ["C", "2i", 0.3406, 0.4794, 0.2353], ["C", "2i", 0.3637, 0.8286, 0.0174], ["C", "2i", 0.366, 0.79, 0.1648], ["C", "2i", 0.4484, 0.3422, 0.3574], ["C", "2i", 0.4476, 0.8472, 0.6561], ["H", "2i", -0.0064, 0.1856, 0.1566], ["H", "2i", -0.0133, 0.8653, 0.4232], ["H", "2i", 0.1268, 0.5301, 0.5746], ["H", "2i", 0.1472, 0.9648, 0.3674], ["H", "2i", 0.1401, 0.8355, 0.5342], ["H", "2i", 0.248, 0.2536, 0.8583], ["H", "2i", 0.242, 0.9445, 0.9824], ["H", "2i", 0.2823, 0.1699, 0.2085], ["H", "2i", 0.3128, 0.2266, 0.5448], ["H", "2i", 0.3583, 0.718, -0.0115], ["H", "2i", 0.3884, 0.6624, 0.4119], ["H", "2i", 0.3623, 0.926, 0.5716], ["H", "2i", 0.3623, 0.8472, 0.7464], ["H", "2i", 0.4309, 0.474, 0.1477], ["H", "2i", 0.4766, 0.8633, 0.9683], ["H", "2i", 0.467, 0.0818, 0.3444], ["H", "2i", 0.4539, 0.603, 0.6349], ["O", "2i", 0.0216, 0.085, 0.8266], ["O", "2i", 0.4418, 0.8518, 0.2139], ["F", "2i", 0.2917, 0.5298, 0.8869]], "relaxed_in": "r²SCAN+rVV10", "starting_structure": "a measured one from the Crystallography Open Database"}, "values": {"sites": {"C1": {"Vzz_1e21_V_per_m2": 3.07, "asymmetry": 0.24}, "C2": {"Vzz_1e21_V_per_m2": 2.41, "asymmetry": 0.31}, "C3": {"Vzz_1e21_V_per_m2": 4.58, "asymmetry": 0.09}, "C4": {"Vzz_1e21_V_per_m2": 2.7, "asymmetry": 0.14}, "C5": {"Vzz_1e21_V_per_m2": -4.39, "asymmetry": 0.93}, "C6": {"Vzz_1e21_V_per_m2": 0.65, "asymmetry": 0.16}, "C7": {"Vzz_1e21_V_per_m2": 2.81, "asymmetry": 0.13}, "C8": {"Vzz_1e21_V_per_m2": 3.27, "asymmetry": 0.27}, "C9": {"Vzz_1e21_V_per_m2": 2.56, "asymmetry": 0.74}, "C10": {"Vzz_1e21_V_per_m2": 1.47, "asymmetry": 0.41}, "C11": {"Vzz_1e21_V_per_m2": -0.42, "asymmetry": 0.67}, "C12": {"Vzz_1e21_V_per_m2": 2.54, "asymmetry": 0.74}, "C13": {"Vzz_1e21_V_per_m2": 1.0, "asymmetry": 0.8}, "C14": {"Vzz_1e21_V_per_m2": 0.74, "asymmetry": 0.44}, "C15": {"Vzz_1e21_V_per_m2": 5.32, "asymmetry": 0.12}, "C16": {"Vzz_1e21_V_per_m2": 0.79, "asymmetry": 0.39}, "C17": {"Vzz_1e21_V_per_m2": 0.65, "asymmetry": 0.19}, "H1": {"Vzz_1e21_V_per_m2": 2.68, "asymmetry": 0.06, "isotope": "2H", "quadrupole_coupling_size_MHz": 0.185, "highest_NQR_line_MHz": 0.142}, "H2": {"Vzz_1e21_V_per_m2": 2.8, "asymmetry": 0.04, "isotope": "2H", "quadrupole_coupling_size_MHz": 0.193, "highest_NQR_line_MHz": 0.147}, "H3": {"Vzz_1e21_V_per_m2": 2.88, "asymmetry": 0.07, "isotope": "2H", "quadrupole_coupling_size_MHz": 0.199, "highest_NQR_line_MHz": 0.153}, "H4": {"Vzz_1e21_V_per_m2": 2.85, "asymmetry": 0.02, "isotope": "2H", "quadrupole_coupling_size_MHz": 0.197, "highest_NQR_line_MHz": 0.149}, "H5": {"Vzz_1e21_V_per_m2": 2.8, "asymmetry": 0.03, "isotope": "2H", "quadrupole_coupling_size_MHz": 0.194, "highest_NQR_line_MHz": 0.147}, "H6": {"Vzz_1e21_V_per_m2": 2.8, "asymmetry": 0.05, "isotope": "2H", "quadrupole_coupling_size_MHz": 0.193, "highest_NQR_line_MHz": 0.148}, "H7": {"Vzz_1e21_V_per_m2": 2.65, "asymmetry": 0.01, "isotope": "2H", "quadrupole_coupling_size_MHz": 0.183, "highest_NQR_line_MHz": 0.138}, "H8": {"Vzz_1e21_V_per_m2": 2.82, "asymmetry": 0.06, "isotope": "2H", "quadrupole_coupling_size_MHz": 0.195, "highest_NQR_line_MHz": 0.149}, "H9": {"Vzz_1e21_V_per_m2": 2.9, "asymmetry": 0.07, "isotope": "2H", "quadrupole_coupling_size_MHz": 0.201, "highest_NQR_line_MHz": 0.154}, "H10": {"Vzz_1e21_V_per_m2": 2.8, "asymmetry": 0.05, "isotope": "2H", "quadrupole_coupling_size_MHz": 0.194, "highest_NQR_line_MHz": 0.148}, "H11": {"Vzz_1e21_V_per_m2": 2.56, "asymmetry": 0.04, "isotope": "2H", "quadrupole_coupling_size_MHz": 0.177, "highest_NQR_line_MHz": 0.134}, "H12": {"Vzz_1e21_V_per_m2": 2.8, "asymmetry": 0.03, "isotope": "2H", "quadrupole_coupling_size_MHz": 0.194, "highest_NQR_line_MHz": 0.147}, "H13": {"Vzz_1e21_V_per_m2": 2.8, "asymmetry": 0.02, "isotope": "2H", "quadrupole_coupling_size_MHz": 0.193, "highest_NQR_line_MHz": 0.146}, "H14": {"Vzz_1e21_V_per_m2": 2.72, "asymmetry": 0.02, "isotope": "2H", "quadrupole_coupling_size_MHz": 0.188, "highest_NQR_line_MHz": 0.142}, "H15": {"Vzz_1e21_V_per_m2": 2.81, "asymmetry": 0.04, "isotope": "2H", "quadrupole_coupling_size_MHz": 0.194, "highest_NQR_line_MHz": 0.148}, "H16": {"Vzz_1e21_V_per_m2": 2.81, "asymmetry": 0.02, "isotope": "2H", "quadrupole_coupling_size_MHz": 0.194, "highest_NQR_line_MHz": 0.147}, "H17": {"Vzz_1e21_V_per_m2": 2.59, "asymmetry": 0.02, "isotope": "2H", "quadrupole_coupling_size_MHz": 0.179, "highest_NQR_line_MHz": 0.135}, "O1": {"Vzz_1e21_V_per_m2": -16.6, "asymmetry": 0.2, "Vzz_axis": "at 90° to its shortest bond (to C)", "isotope": "17O", "quadrupole_coupling_size_MHz": 10.3, "highest_NQR_line_MHz": 3.06}, "O2": {"Vzz_1e21_V_per_m2": -17.8, "asymmetry": 0.35, "Vzz_axis": "at 89° to its shortest bond (to C)", "isotope": "17O", "quadrupole_coupling_size_MHz": 11.0, "highest_NQR_line_MHz": 3.23}, "F": {"Vzz_1e21_V_per_m2": 27.2, "asymmetry": 0.16}}}, "ground_state": {"method": "r²SCAN+rVV10", "program": "dft", "energy_above_hull_meV_per_atom": 188, "magnetic_order": "none"}, "notes_on_the_results": {"notes": ["By Löwdin's projections, O1's p orbital along the axis of Vzz holds 1.84 electrons, and the two across it 1.45 each on average; O2's p orbital along the axis of Vzz holds 1.84 electrons, and the two across it 1.44 each on average. These counts move charge from anions to cations, so they compare only between sites with like neighbours, and to about 0.03 electron. In our tests such counts followed large changes of a gradient, but not always those of about 10%.", "Where the asymmetry is near 1, Vzz's sign and axis say little.", "The remaining notes are on the crystal's structure and ground state.", "Its volume ends 7% smaller than in the measured structure from which it began. The calculation leaves out thermal and zero-point expansion."]}, "run_times": {"this_property": ["r²SCAN+rVV10 single point with electric field gradients (74 atoms, 75 k-points): 23 s on 16 vCPUs (AMD EPYC).", "r²SCAN+rVV10 single point (74 atoms, 75 k-points): 48 s on 16 vCPUs (AMD EPYC).", "Together these used 19 vCPU-minutes."]}}